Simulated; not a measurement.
{"formula": "Sr3Au2Zn2Sb4", "space_group": "P-3m1", "property": "optical response and colour of a metal", "method": {"name": "r²SCAN+rVV10", "program": "dft", "known_error": "In our tests on 21 metals, its reflectance near 633 nm missed the measured one by 4 percentage points in the median, but by 19 to 28 in copper, TiN and AuAl₂, and in an earlier test by 38 in VN."}, "notes": ["The spectrum is that of independent particles, without local fields or spin–orbit coupling. The free electrons' damping isn't calculated, but taken as 0.1 eV. The transitions between bands are smeared by 0.1 eV, and their lifetimes, which would smooth peaks and dips, are left out.", "A reflectance is a flat surface's at normal incidence, and the colour is that of its mirror reflection in daylight. They and ε are means over polarisations. The film is free-standing and has that mean ε, and the sunlight is AM1.5G. The sphere is far smaller than the wavelength, and a value for a range is a mean over photon energy."], "caution": "Some of these results are doubtful; see the notes after them.", "values": {"unscreened_plasma_energy_of_free_electrons_eV": null, "polarisation_of_plasmon_and_onset": "none, as they are those of the mean ε", "lowest_plasmon_eV": null, "interband_onset_eV": null, "reflectance_percent": {"450 nm": 46, "550 nm": 52, "633 nm": 47, "650 nm": 45}, "permittivity_at_633_nm": {"ε1": 25, "ε2": 11}, "interband_ε2": {"0.5 eV": 8.6, "0.75 eV": 4.4, "1 eV": 3.9, "1.25 eV": 3.6, "1.5 eV": 3.7, "2 eV": 13, "3 eV": 17, "5 eV": 8.4}, "colour_CIELAB": {"L*": 76, "a*": -3, "b*": 4, "C*": 5}, "sunlight_absorbed_by_an_opaque_piece_percent": 59, "daylight_through_a_10_nm_film_percent": 19, "width_of_hyperbolic_range_eV": 0.0, "absorption_of_a_small_sphere_in_water_um2_per_um3": {"400 to 700 nm": 9.7, "700 to 1350 nm": 1.5}, "mean_interband_ε2_from_800_to_2500_nm": 4.6}, "structure": {"cell": {"a": 4.637, "c": 16.246}, "sites": [["Sr", "1a", 0, 0, 0], ["Sr", "2c", 0, 0, 0.27], ["Au", "2d", "1/3", "2/3", 0.1364], ["Zn", "2d", "1/3", "2/3", 0.5643], ["Sb", "2d", "1/3", "2/3", 0.3945], ["Sb", "2d", "1/3", "2/3", 0.8657]], "relaxed_in": "r²SCAN+rVV10", "starting_structure": "a calculated one, made by putting other elements into a structure from the Materials Project or the Crystallography Open Database and relaxing it with the learned potential PET-OMat"}, "ground_state": {"method": "r²SCAN+rVV10", "program": "dft", "energy_above_hull_meV_per_atom": 10, "magnetic_order": "none"}, "notes_on_the_results": {"notes": ["In this method it is a semimetal, whose few free carriers depend on how the Fermi level is smeared. Their plasma energy comes out about 1.3 eV (1.5 across c and 0.1 along c), which is too rough to count as a value, and the plasmon gets none either.", "Up to 8 eV, the mean ε₂ of the transitions between bands has a local peak of 25 at 2.2 eV. It is already over 1 at 0.3 eV, the lowest energy that is looked at, so no onset is given.", "The absorption of a small sphere of it in water has no strong, clear peak between 0.5 and 5 eV, but rises to 62 μm² per μm³ by 5 eV. The sphere's plasmon needs ε₁ near −3.5 and a small ε₂.", "From 3.41 eV to 5.07 eV, ε₁ is negative for one polarisation and positive for another, and that is the widest of several such stretches. But to count as hyperbolic it has to be larger in size than ε₂ in both, and no such range is 0.05 eV wide. Within that stretch it comes nearest at 4.69 eV, where ε is −3.2 + 8.9i across c and 2.9 + 8.1i along c.", "The remaining notes are on the crystal's structure and ground state.", "The ground state's bands, in r²SCAN+rVV10, touch or overlap only slightly, and that functional can close a real gap."]}, "run_times": {"this_property": ["r²SCAN+rVV10 single point with independent-particle optics (11 atoms, 225 k-points, 174 bands, k·p interpolation between the k-points): 2.1 min on 4 vCPUs (AMD EPYC)."]}}